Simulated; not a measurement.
{"series": "Guests put into the same voids of amorphous TaB₂, in which only the guest changes", "guest": "Be", "host": "amorphous TaB₂", "what": "One extra Be atom, put in turn into each cell's roomiest void and the roomiest that lies 4.5 Å or more from that, and the lowest way that was found out of the place in which it comes to rest. That can be the site of a host atom, which it has pushed away. These are single hops, often uphill or with neighbours moving too, and not a path across the film.", "method": "Plane-wave PAW DFT in our DFT code, in neutral cells at the host's own lattice, with a Gaussian smearing of 0.1 eV and no vibrational terms. r²SCAN relaxed the atoms to about 0.025 eV/Å, and ran climbing-image elastic bands to 0.06, at the one k-point (¼, ¼, ¼) and without the program's default test that a top has only one unstable direction. Its energies are single points with a search for lower electronic states, on a shifted 2×2×2 mesh, with a smooth cutoff centred on 510 eV, and are extrapolated to no smearing. PBEsol and RPBE have the same structures, scaled to the host's volume in that functional, with no relaxation or search of their own, so a very low barrier can come out negative. They start from r²SCAN's state, or for a foreign guest from V to Ni afresh, with a moment on it.", "search": "The learned potential PET-MAD-S 1.6 let the guest fall, up to six times, to any lower state that it found within 2 Å or behind a barrier under 0.3 eV. It then pulled it in up to 16 directions until it rested in a well 2 Å or more away, and relaxed up to six of those paths. r²SCAN ran up to four of the lowest. From r²SCAN's start, another learned potential then made bands to up to 32 points around the guest, and r²SCAN ran up to three of the lowest. Where r²SCAN met a lower start, both searches proposed again from there, for up to six rounds in all. r²SCAN's lowest band from the last start that moves the guest 1.8 Å or more is given, with any that ends in a well preferred. In 1 of the voids a like guest's result pointed to a much lower path or site, so its path, or its whole structure with this guest in its place, was tried too, with more rounds from any lower start. ", "definitions": "The solution energy is the cell's with the guest, less the host's and that of an atom of the guest's element. Where the host relaxed to a lower state once the guest was taken out, that state is the reference (host_settled_by_eV). The barrier is the path's top over its start, and the top over the element is the sum of those two. Any settling of the glass along the path counts in its top and end. An element's reference is its crystal, relaxed in each functional: hexagonal close-packed Be. A rate is (kT/h) exp(−barrier/kT), with that prefactor assumed, for a guest that is already at the start. It ignores the hop back, and so is no rate of diffusion. Neighbours lie within 0.45 Å of the sum of the two covalent radii. Charges and volumes are Bader's, and are null where the program warned of unstable basins at or beside the guest, and for Be, whose charges proved erratic. Moments are Hirshfeld's, and in a host that is otherwise no magnet a small one on the cell alone may be an artefact. atoms_near lists those within 3.6 Å of the guest, by their x, y and z from it in Å. band is at the one k-point, and gives each image's distance of the guest from its start in Å, and its energy in eV. Of the other bands, an unfinished one was usually stopped as too high, so its top is no saddle, and one to no well ends under 0.05 eV below its top. band's_warnings are the program's own codes. estimated_change_at_a_relaxed_volume_eV comes from the pressures and the bulk modulus, and isn't included in any value.", "lab_check": "This missed its check. It rests on three loose measurements of Cu's activation energy, with a mark of 25% on average. The last probably includes the energy of solution, and our mean top over the element is 58% under it. We found no value that we could use for amorphous Ta–N, Ta–Si–N, Ti–Si–N, W–N or a carbide. In 32 scored cases in metallic glasses the same barrier was on average 53% off, and too low in all. So these single hops' barriers and rates shouldn't be taken for those of long-range diffusion. No solution energy was checked.", "known_errors": "Sites differ, so in nitrides and carbides a case's mean solution energy has a standard error of about 0.24 eV (34% of its typical size), and its mean barrier one of 0.23 eV (18%). In other hosts those are 0.16 eV (26%) and 0.18 eV (16%). A missed path leaves a barrier too high, and a missed site leaves a solution energy too high and usually its barrier too low. A settling of the glass that no run exposed counts as binding, and leaves a solution energy too low. The later rounds of the search lowered the first round's top by over 0.1 eV in 161 of 791 voids. In 5% of hops the motion across the top is chiefly the host's, so the barrier of the guest's own step may differ. In 15 cases, a search twice as hard from another seed moved 90 solution energies by a mean of 0.24 eV (31% of their mean size): 22 down and 14 up by over 0.1 eV, and at worst by 2.0. It moved 88 barriers by a mean of 0.29 eV (22% of their mean size): 22 down and 24 up by over 0.1 eV, and at worst by 2.5. It moved those 15 cases' mean barriers by a mean of 0.16 eV (12% of their mean size). Going from the one k-point to the mesh moved 1309 barriers of voids and vacancies by a mean of 0.05 eV (5% of their mean size), and a 3×3×3 mesh then moved 16 voids' barriers by a mean of 0.02 eV (1% of their mean size). VASP's r²SCAN, on the same structures, differed from 23 barriers by a mean of 0.005 eV (0.5% of their mean size). The test of a top's order left 13 voids' barriers unchanged, 12 of them in metallic glasses. Three more, in trial cells of nitrides, gave no comparison, as the repeat found a lower start. No larger cell was tried.", "the_host": {"cells": "3 periodic cells with no surface, chosen from four or five for a low energy and no strong Bragg peak, though so small a cell can be partly ordered or demixed. Learned potentials quenched them from the melt (NEP89, under 1 GPa, at about 40 K/ps). The learned PET-MAD-S 1.6 annealed each briefly and kept whichever of 520 or more local disturbances, swaps of unlike atoms among them, lowered it, and r²SCAN relaxed it to about zero stress. Such a glass can still settle further, and a deposited film can be more porous, less pure or crystalline.", "atoms_in_a_cell": {"B": 80, "Ta": 40}, "in_r²SCAN_without_spin": {"density_g_cm3": 11.28, "one_cell's_rough_bulk_modulus_GPa": 250, "states_at_the_Fermi_level_per_eV_and_atom": 0.24, "mean_Bader_charges_e": {"B": -0.72, "Ta": 1.44}}}, "over_the_voids": {"solution_energy_eV": {"count": 6, "mean": {"r²SCAN": -0.23, "PBEsol": -0.5, "RPBE": -0.29}, "r²SCAN's_range": [-0.94, 0.34], "r²SCAN's_standard_error": 0.17, "methods'_agreement_beyond_0.05_eV": {"on_each_member's_sign": {"agree": 6, "disagree": 0}, "on_each_pair's_order": {"agree": 14, "disagree": 0, "too_close_to_tell": 1}}}, "barrier_eV": {"count": 6, "mean": {"r²SCAN": 1.46, "PBEsol": 1.56, "RPBE": 1.4}, "r²SCAN's_range": [0.55, 2.03], "r²SCAN's_standard_error": 0.23, "methods'_agreement_beyond_0.05_eV": {"on_each_member's_sign": {"agree": 6, "disagree": 0}, "on_each_pair's_order": {"agree": 13, "disagree": 0, "too_close_to_tell": 2}}}, "top_over_the_element_eV": {"count": 6, "mean": {"r²SCAN": 1.23, "PBEsol": 1.07, "RPBE": 1.11}, "r²SCAN's_range": [0.85, 1.93], "r²SCAN's_standard_error": 0.17, "methods'_agreement_beyond_0.05_eV": {"on_each_member's_sign": {"agree": 6, "disagree": 0}, "on_each_pair's_order": {"agree": 14, "disagree": 0, "too_close_to_tell": 1}}}}, "voids": [{"cell": 1, "solution_energy_eV": {"r²SCAN": -0.18, "PBEsol": -0.41, "RPBE": -0.23}, "barrier_eV": {"r²SCAN": 1.61, "PBEsol": 1.73, "RPBE": 1.57}, "top_over_the_element_eV": {"r²SCAN": 1.43, "PBEsol": 1.32, "RPBE": 1.34}, "end_over_start_eV": {"r²SCAN": 1.24, "PBEsol": 1.39, "RPBE": 1.21}, "log10_of_the_hop's_rate_per_s": {"100 °C": {"r²SCAN": -8.9, "PBEsol": -10.5, "RPBE": -8.3, "spread": 2.2}, "400 °C": {"r²SCAN": 1.1, "PBEsol": 0.2, "RPBE": 1.4, "spread": 1.2}}, "in_r²SCAN": {"start's_distance_from_the_void_Å": 1.4, "at_the_start": {"neighbours": {"B": {"count": 5, "shortest_Å": 1.92, "mean_Å": 1.99}, "Ta": {"count": 4, "shortest_Å": 2.49, "mean_Å": 2.57}}, "charge_e": null, "moment_μB": 0.0}, "host_atoms_displaced_over_1_Å_at_the_start": {}, "rise_in_the_cell's_pressure_on_insertion_GPa": 0.71, "estimated_change_at_a_relaxed_volume_eV": {"solution_energy": 0.0, "barrier": -0.02}, "at_the_top": {"neighbours": {"B": {"count": 4, "shortest_Å": 1.81, "mean_Å": 1.88}, "Ta": {"count": 4, "shortest_Å": 2.51, "mean_Å": 2.74}}, "charge_e": null, "moment_μB": 0.0, "atoms_near": "B -0.09 1.79 0.21; B 1.39 -0.93 -0.73; B -1.41 -0.58 1.06; B -1.68 1.05 0.40; B -2.39 -0.39 -0.33; B 2.29 -0.67 0.67; Ta 1.27 1.38 -1.66; Ta 0.39 -1.97 1.57; B 1.79 0.15 2.10; Ta -0.38 0.75 2.67; B 0.85 -2.61 -0.60; B -0.57 0.70 -2.95; Ta 0.45 -1.54 -2.65; Ta 1.78 2.42 1.41; Ta -1.44 2.46 -1.69; B -1.70 -1.24 2.60; B -2.49 -1.83 -1.36; B 0.49 3.32 -0.43; B 3.06 -0.24 -1.49"}, "moving_most_across_the_top": "the guest", "at_the_end": {"neighbours": {"B": {"count": 5, "shortest_Å": 1.8, "mean_Å": 1.94}, "Ta": {"count": 4, "shortest_Å": 2.45, "mean_Å": 2.55}}, "charge_e": null, "moment_μB": 0.0}, "jump_Å": 2.34, "neighbours_left_behind": 6, "other_atoms_that_moved_over_1_Å": ["B 1.8"], "band": [[0.0, 0.0], [1.1, 0.52], [1.5, 0.59], [1.5, 1.32], [1.5, 1.22], [1.7, 1.64], [2.3, 1.3]], "other_bands'_tops_eV": ["1.85", "2.32", "2.32 (unfinished)", "2.60 (unfinished)"], "moved_with_spin": false, "rise_in_the_cell's_pressure_from_start_to_top_GPa": 0.74}}, {"cell": 1, "solution_energy_eV": {"r²SCAN": 0.34, "PBEsol": 0.06, "RPBE": 0.28}, "barrier_eV": {"r²SCAN": 0.55, "PBEsol": 0.75, "RPBE": 0.55}, "top_over_the_element_eV": {"r²SCAN": 0.89, "PBEsol": 0.81, "RPBE": 0.83}, "end_over_start_eV": {"r²SCAN": 0.4, "PBEsol": 0.74, "RPBE": 0.46}, "log10_of_the_hop's_rate_per_s": {"100 °C": {"r²SCAN": 5.5, "PBEsol": 2.7, "RPBE": 5.5, "spread": 2.8}, "400 °C": {"r²SCAN": 9.0, "PBEsol": 7.5, "RPBE": 9.0, "spread": 1.5}}, "in_r²SCAN": {"start's_distance_from_the_void_Å": 1.0, "at_the_start": {"neighbours": {"B": {"count": 5, "shortest_Å": 1.91, "mean_Å": 1.99}, "Ta": {"count": 4, "shortest_Å": 2.56, "mean_Å": 2.72}}, "charge_e": null, "moment_μB": 0.0, "atoms_near": "B 1.52 -0.85 0.78; B 0.41 1.63 -0.92; B -1.38 -0.24 1.36; B 0.02 -1.36 1.52; B 0.36 0.17 -2.10; B -2.31 -0.10 -0.11; Ta -1.30 2.08 0.75; B -1.86 -1.16 -1.46; Ta 1.58 1.83 1.18; Ta 2.42 0.23 -1.16; Ta -1.63 1.17 -2.16; B -0.75 -2.54 -1.43; Ta -2.04 -2.40 0.50; B 1.33 -1.06 -2.80; B 3.07 -0.24 1.18; Ta 1.07 -3.13 -0.02; B -1.77 0.77 2.74; B 2.96 -1.67 0.13; B 1.85 2.76 -0.74; B 0.40 3.57 -0.05; B -0.72 3.27 -1.30"}, "host_atoms_displaced_over_1_Å_at_the_start": {"B": 1}, "rise_in_the_cell's_pressure_on_insertion_GPa": 0.54, "estimated_change_at_a_relaxed_volume_eV": {"solution_energy": 0.0, "barrier": -0.03}, "at_the_top": {"neighbours": {"B": {"count": 5, "shortest_Å": 1.83, "mean_Å": 1.94}, "Ta": {"count": 4, "shortest_Å": 2.37, "mean_Å": 2.66}}, "charge_e": null, "moment_μB": 0.0}, "moving_most_across_the_top": "the guest", "at_the_end": {"neighbours": {"B": {"count": 5, "shortest_Å": 1.81, "mean_Å": 1.98}, "Ta": {"count": 4, "shortest_Å": 2.3, "mean_Å": 2.52}}, "charge_e": null, "moment_μB": 0.0}, "jump_Å": 2.25, "neighbours_left_behind": 6, "other_atoms_that_moved_over_1_Å": [], "band": [[0.0, 0.0], [0.3, 0.16], [0.9, 0.27], [1.4, 0.69], [1.9, 0.7], [2.1, 0.59], [2.2, 0.53]], "other_bands'_tops_eV": ["0.70", "0.86", "0.86", "0.86 (unfinished)", "1.42 (unfinished)", "1.50 (unfinished)"], "moved_with_spin": false, "rise_in_the_cell's_pressure_from_start_to_top_GPa": 1.06}}, {"cell": 2, "solution_energy_eV": {"r²SCAN": -0.1, "PBEsol": -0.35, "RPBE": -0.16}, "barrier_eV": {"r²SCAN": 2.03, "PBEsol": 2.06, "RPBE": 1.91}, "top_over_the_element_eV": {"r²SCAN": 1.93, "PBEsol": 1.72, "RPBE": 1.75}, "end_over_start_eV": {"r²SCAN": 1.48, "PBEsol": 1.53, "RPBE": 1.41}, "log10_of_the_hop's_rate_per_s": {"100 °C": {"r²SCAN": -14.6, "PBEsol": -15.0, "RPBE": -12.9, "spread": 2.1}, "400 °C": {"r²SCAN": -2.1, "PBEsol": -2.3, "RPBE": -1.2, "spread": 1.1}}, "in_r²SCAN": {"start's_distance_from_the_void_Å": 0.2, "at_the_start": {"neighbours": {"B": {"count": 5, "shortest_Å": 1.9, "mean_Å": 2.06}, "Ta": {"count": 5, "shortest_Å": 2.47, "mean_Å": 2.62}}, "charge_e": null, "moment_μB": 0.0, "atoms_near": "B -1.41 0.17 1.27; B 0.68 1.39 -1.23; B -2.01 -0.38 -0.41; B 1.13 -1.52 0.96; B -0.53 -1.34 1.69; B 1.72 1.50 0.34; B 2.00 0.05 1.41; Ta 2.09 -0.66 -1.12; Ta -1.62 1.94 -0.44; Ta -0.44 -2.49 -0.50; Ta -0.82 0.06 -2.59; Ta 0.25 1.68 2.20; B 0.63 2.91 -0.32; B -3.00 0.65 0.86; B -2.03 1.73 1.82; B 0.52 -1.93 -2.75; B 1.32 1.27 -2.90; B 1.81 -2.92 0.02"}, "host_atoms_displaced_over_1_Å_at_the_start": {}, "rise_in_the_cell's_pressure_on_insertion_GPa": 0.58, "estimated_change_at_a_relaxed_volume_eV": {"solution_energy": -0.01, "barrier": -0.04}, "at_the_top": {"neighbours": {"B": {"count": 4, "shortest_Å": 1.75, "mean_Å": 1.9}, "Ta": {"count": 3, "shortest_Å": 2.39, "mean_Å": 2.46}}, "charge_e": null, "moment_μB": 0.0, "atoms_near": "B 0.00 -1.74 -0.08; B 0.57 1.61 -0.75; B 1.12 1.30 0.94; B -1.54 -1.17 0.63; Ta -1.00 1.75 1.30; Ta 0.93 -0.65 -2.19; B -2.49 0.23 0.16; Ta 0.12 -0.91 2.35; B -0.47 1.39 -2.27; B 2.20 0.25 1.78; Ta 2.95 1.01 -0.32; Ta 2.40 -1.98 0.49; B 0.71 -2.97 -1.03; B -0.47 2.94 -1.44; Ta -1.57 -2.52 -1.57; B -3.13 -0.30 -1.45; B -1.73 -2.25 2.03; B 0.26 1.42 3.30"}, "moving_most_across_the_top": "the guest", "at_the_end": {"neighbours": {"B": {"count": 4, "shortest_Å": 1.83, "mean_Å": 1.91}, "Ta": {"count": 5, "shortest_Å": 2.42, "mean_Å": 2.52}}, "charge_e": null, "moment_μB": 0.0}, "jump_Å": 2.3, "neighbours_left_behind": 7, "other_atoms_that_moved_over_1_Å": ["B 1.7"], "band": [[0.0, 0.0], [0.2, 0.13], [0.5, 0.63], [0.8, 1.34], [1.2, 1.84], [1.5, 2.07], [1.9, 1.78], [2.3, 1.49]], "other_bands'_tops_eV": ["2.44 (unfinished)", "2.47 (unfinished)", "3.28 (unfinished)", "3.41 (unfinished)"], "moved_with_spin": false, "rise_in_the_cell's_pressure_from_start_to_top_GPa": 1.1}}, {"cell": 2, "took_the_site_of_a_host_atom": "B", "solution_energy_eV": {"r²SCAN": -0.94, "PBEsol": -1.26, "RPBE": -1.0}, "barrier_eV": {"r²SCAN": 2.01, "PBEsol": 2.13, "RPBE": 1.94}, "top_over_the_element_eV": {"r²SCAN": 1.07, "PBEsol": 0.87, "RPBE": 0.94}, "end_over_start_eV": {"r²SCAN": 1.33, "PBEsol": 1.66, "RPBE": 1.32}, "log10_of_the_hop's_rate_per_s": {"100 °C": {"r²SCAN": -14.2, "PBEsol": -15.9, "RPBE": -13.4, "spread": 2.5}, "400 °C": {"r²SCAN": -1.9, "PBEsol": -2.8, "RPBE": -1.4, "spread": 1.4}}, "host_settled_by_eV": {"r²SCAN": 0.15}, "in_r²SCAN": {"start's_distance_from_the_void_Å": 1.7, "at_the_start": {"neighbours": {"B": {"count": 2, "shortest_Å": 1.96, "mean_Å": 2.02}, "Ta": {"count": 7, "shortest_Å": 2.51, "mean_Å": 2.74}}, "charge_e": null, "moment_μB": 0.0, "atoms_near": "B -0.33 1.56 -1.14; B 0.88 0.71 1.76; B -0.27 -2.06 0.98; Ta 1.77 -1.29 1.23; Ta 0.79 -2.06 -1.41; B -0.44 1.75 1.95; B -0.65 2.58 0.29; Ta -2.41 1.11 0.34; Ta -1.35 -0.07 -2.41; Ta 1.51 2.35 0.06; Ta -0.98 -0.45 2.64; B 2.80 0.67 -0.37; B 2.64 -0.93 -0.88; Ta 1.62 0.65 -2.40; B -2.80 -1.03 -0.56; B -2.62 -1.09 1.18; B -1.92 -2.22 -1.60; B 0.80 -3.37 0.57; B 2.02 0.25 2.94; B -1.71 -2.52 1.91"}, "host_atoms_displaced_over_1_Å_at_the_start": {"B": 10}, "rise_in_the_cell's_pressure_on_insertion_GPa": 0.28, "estimated_change_at_a_relaxed_volume_eV": {"solution_energy": -0.01, "barrier": -0.08}, "at_the_top": {"neighbours": {"B": {"count": 5, "shortest_Å": 1.87, "mean_Å": 2.02}, "Ta": {"count": 4, "shortest_Å": 2.46, "mean_Å": 2.61}}, "charge_e": null, "moment_μB": 0.0, "atoms_near": "B -1.52 1.09 -0.11; B 1.20 -0.01 1.45; B 0.10 -0.42 -1.92; B 0.42 -1.66 1.34; B -1.17 0.91 1.61; Ta 2.24 -0.03 -1.01; B -0.26 -0.51 2.40; Ta -2.01 -1.28 0.83; Ta 0.67 -2.29 -0.90; B -1.78 0.79 -1.90; B 2.30 -1.33 1.05; Ta -0.07 2.18 -1.90; B -2.94 0.37 -0.66; B 1.02 0.44 -3.07; B -0.73 0.21 -3.25; B -0.67 -3.24 0.79; Ta -0.98 3.15 0.83; Ta -2.26 -1.45 -2.24; Ta 0.43 1.61 3.09; B -1.64 -3.05 -0.68"}, "moving_most_across_the_top": "B, 2.0 Å from the guest", "at_the_end": {"neighbours": {"B": {"count": 4, "shortest_Å": 1.89, "mean_Å": 1.96}, "Ta": {"count": 5, "shortest_Å": 2.37, "mean_Å": 2.62}}, "charge_e": null, "moment_μB": 0.0}, "jump_Å": 3.17, "neighbours_left_behind": 7, "other_atoms_that_moved_over_1_Å": ["B 2.1", "B 1.8", "B 1.2"], "band": [[0.0, 0.0], [0.0, 0.51], [0.0, 0.37], [1.0, 0.66], [1.2, 0.79], [1.8, 1.48], [2.5, 2.09], [2.6, 1.91], [2.6, 1.52], [2.7, 1.4], [3.2, 1.17]], "other_bands'_tops_eV": ["2.38", "2.62", "2.73", "2.74", "2.80 (unfinished)"], "moved_with_spin": false, "rise_in_the_cell's_pressure_from_start_to_top_GPa": 1.2}}, {"cell": 3, "solution_energy_eV": {"r²SCAN": -0.39, "PBEsol": -0.65, "RPBE": -0.45}, "barrier_eV": {"r²SCAN": 1.24, "PBEsol": 1.36, "RPBE": 1.2}, "top_over_the_element_eV": {"r²SCAN": 0.85, "PBEsol": 0.71, "RPBE": 0.75}, "end_over_start_eV": {"r²SCAN": 1.07, "PBEsol": 1.18, "RPBE": 1.04}, "log10_of_the_hop's_rate_per_s": {"100 °C": {"r²SCAN": -3.8, "PBEsol": -5.4, "RPBE": -3.3, "spread": 2.1}, "400 °C": {"r²SCAN": 3.9, "PBEsol": 3.0, "RPBE": 4.2, "spread": 1.2}}, "in_r²SCAN": {"start's_distance_from_the_void_Å": 0.4, "at_the_start": {"neighbours": {"B": {"count": 5, "shortest_Å": 1.88, "mean_Å": 2.02}, "Ta": {"count": 6, "shortest_Å": 2.61, "mean_Å": 2.76}}, "charge_e": null, "moment_μB": 0.0, "atoms_near": "B -1.78 -0.34 -0.50; B 1.25 0.00 1.43; B -0.46 0.32 1.91; B 1.68 -1.24 0.39; B -1.69 -0.88 1.15; B 1.23 -1.46 -1.34; Ta 0.85 2.17 1.18; Ta -0.76 0.38 -2.48; Ta 2.56 0.50 -0.71; Ta -1.02 -2.40 -0.96; Ta -2.31 1.46 1.00; Ta 0.19 -2.01 2.11; B 1.17 -2.71 -0.08; B -0.87 2.83 -0.54; B -2.96 0.53 -1.26; B 0.29 -1.92 -2.79; B -0.76 1.85 2.85"}, "host_atoms_displaced_over_1_Å_at_the_start": {}, "rise_in_the_cell's_pressure_on_insertion_GPa": 0.58, "estimated_change_at_a_relaxed_volume_eV": {"solution_energy": 0.0, "barrier": -0.03}, "at_the_top": {"neighbours": {"B": {"count": 4, "shortest_Å": 1.74, "mean_Å": 1.82}, "Ta": {"count": 3, "shortest_Å": 2.31, "mean_Å": 2.43}}, "charge_e": null, "moment_μB": 0.0}, "moving_most_across_the_top": "the guest", "at_the_end": {"neighbours": {"B": {"count": 5, "shortest_Å": 1.8, "mean_Å": 1.92}, "Ta": {"count": 4, "shortest_Å": 2.36, "mean_Å": 2.54}}, "charge_e": null, "moment_μB": 0.0}, "jump_Å": 2.87, "neighbours_left_behind": 8, "other_atoms_that_moved_over_1_Å": [], "band": [[0.0, 0.0], [0.6, 0.22], [1.3, 0.63], [1.9, 1.27], [2.5, 1.35], [3.0, 1.21], [2.9, 1.03]], "other_bands'_tops_eV": ["1.35", "2.35", "1.82 (unfinished)", "2.36 (unfinished)"], "moved_with_spin": false, "rise_in_the_cell's_pressure_from_start_to_top_GPa": 0.99}}, {"cell": 3, "doubts": ["Some of these results are doubtful; see the notes after them."], "solution_energy_eV": {"r²SCAN": -0.11, "PBEsol": -0.36, "RPBE": -0.16}, "barrier_eV": {"r²SCAN": 1.3, "PBEsol": 1.35, "RPBE": 1.23}, "top_over_the_element_eV": {"PBEsol": 0.98, "RPBE": 1.07}, "end_over_start_eV": {"PBEsol": 1.14, "RPBE": 1.01}, "log10_of_the_hop's_rate_per_s": {"100 °C": {"r²SCAN": -4.6, "PBEsol": -5.3, "RPBE": -3.8, "spread": 1.5}, "400 °C": {"r²SCAN": 3.4, "PBEsol": 3.1, "RPBE": 3.9, "spread": 0.8}}, "in_r²SCAN": {"start's_distance_from_the_void_Å": 1.0, "at_the_start": {"neighbours": {"B": {"count": 6, "shortest_Å": 1.91, "mean_Å": 2.03}, "Ta": {"count": 4, "shortest_Å": 2.57, "mean_Å": 2.7}}, "charge_e": null, "moment_μB": 0.0, "atoms_near": "B -0.83 1.22 -1.21; B -0.46 0.82 1.68; B 1.93 -0.28 0.17; B 1.26 1.12 1.03; B -1.62 -0.35 -1.44; B -1.18 -0.85 1.68; Ta 1.05 -2.34 0.20; Ta -2.43 0.80 0.55; Ta 1.83 1.44 -1.30; B -0.75 -1.82 -1.82; Ta -0.04 2.93 0.28; Ta -2.20 -2.28 -0.03; B -0.67 -2.56 1.78; B 0.88 -2.19 -2.16; B -0.21 2.17 -2.40; Ta -0.37 0.08 -3.23; B -1.51 2.37 2.02; B 3.21 -1.42 0.55; Ta 2.63 -0.16 2.38"}, "host_atoms_displaced_over_1_Å_at_the_start": {"B": 1}, "rise_in_the_cell's_pressure_on_insertion_GPa": 0.88, "estimated_change_at_a_relaxed_volume_eV": {"solution_energy": -0.01, "barrier": -0.02}, "at_the_top": {"neighbours": {"B": {"count": 4, "shortest_Å": 1.95, "mean_Å": 2.03}, "Ta": {"count": 4, "shortest_Å": 2.39, "mean_Å": 2.42}}, "charge_e": null, "moment_μB": 0.0}, "moving_most_across_the_top": "B, 2.5 Å from the guest", "at_the_end": {"neighbours": {"B": {"count": 4, "shortest_Å": 1.79, "mean_Å": 1.93}, "Ta": {"count": 5, "shortest_Å": 2.46, "mean_Å": 2.55}}, "charge_e": null, "moment_μB": 0.0}, "jump_Å": 3.04, "neighbours_left_behind": 9, "other_atoms_that_moved_over_1_Å": ["B 2.0"], "band": [[0.0, 0.0], [0.6, 0.34], [1.3, 0.33], [1.5, 0.32], [1.9, 0.78], [1.9, 1.42], [1.9, 1.24], [2.0, 1.08], [2.5, 1.22], [3.0, 1.11]], "band's_warnings": ["neb_end_point"], "other_bands'_tops_eV": ["2.44", "2.44"], "proposed_paths_that_gave_no_band": 1, "moved_with_spin": false, "rise_in_the_cell's_pressure_from_start_to_top_GPa": 0.62}, "notes_on_the_results": {"doubts": ["The motion across the top is chiefly that of other atoms, so the barrier of the hopping atom's own step may differ."]}}], "run_times": ["a search for paths on the learned potential PET-MAD-S 1.6 (121 atoms): 2,743 s on 16 vCPUs (AMD EPYC).", "r²SCAN relaxations and elastic bands in our DFT code, for a guest in a void, 18 runs (121 atoms): 30 to 99 s each on one H100.", "searches for saddles and their ends with a learned potential, and not DFT, 8 runs (121 atoms): 76 to 152 s each on one shared H100.", "searches for lower electronic states, and single points in r²SCAN, PBEsol and RPBE, in our DFT code, 7 runs (120 to 121 atoms): 26 to 99 s each on one H100.", "a search for paths on the learned potential PET-MAD-S 1.6, 3 runs (121 atoms): 870 to 3,407 s each on 4 vCPUs (AMD EPYC, AMD EPYC 9755, Intel Xeon).", "r²SCAN relaxation of an element's crystal in our DFT code (2 atoms): 7 s on 8 vCPUs (AMD EPYC).", "PBEsol relaxation of an element's crystal in our DFT code (2 atoms): 6 s on 8 vCPUs (AMD EPYC).", "RPBE relaxation of an element's crystal in our DFT code (2 atoms): 6 s on 8 vCPUs (AMD EPYC).", "searches for lower electronic states, and single points in r²SCAN, PBEsol and RPBE, in our DFT code, 3 runs (120 atoms): 27 to 29 s each on one H200."]}